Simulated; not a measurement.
{"formula": "NaCd4P3", "space_group": "R-3m", "property": "electronic permittivity and Born charges", "method": {"name": "HSE06 perturbation theory, with the ions held, on the structure from r²SCAN", "program": "dft", "known_error": "In our tests of HSE06 on 19 crystals without moments, the electronic permittivity was typically 2% from the measured one, and at worst 35% too low."}, "notes": ["The structure's stability wasn't tested in HSE06."], "caution": "Some of these results are doubtful; see the notes after them.", "values": {"electronic_permittivity": null, "refractive_index": null, "principal_refractive_indices": null, "birefringence": null, "reflectance_below_the_gap": null, "electronic_polarisability_Å3_per_formula_unit": null, "electronic_permittivity_tensor": null, "born_charges_e": null}, "structure": {"cell": {"a": 4.346, "c": 33.447}, "sites": [["Na", "3a", 0, 0, 0], ["Cd", "6c", 0, 0, 0.2005], ["Cd", "6c", 0, 0, 0.4018], ["P", "3b", 0, 0, 0.5], ["P", "6c", 0, 0, 0.278]], "relaxed_in": "r²SCAN", "starting_structure": "a calculated one from the Open Quantum Materials Database"}, "ground_state": {"method": "r²SCAN", "program": "dft", "energy_above_hull_meV_per_atom": 0, "magnetic_order": "none"}, "notes_on_the_results": {"notes": ["The numbers that follow are only as calculated, and are too unsure to count as results. The response to a field didn't converge with the k-points of our usual mesh, and no finer one was run.", "Electronic permittivity ε∞, with the ions held: 10.23 in the plane of a and b and 8.29 along c, with a mean of 9.59. Well below the gap and above the vibrations, the mean gives a refractive index of 3.096, and the birefringence is 0.320, with the lower index for a field along c.", "Born charges in e, as means over directions: Na +1.58 (principal values +1.25, +1.25 and +2.24), Cd1 +2.37 (principal values +1.60, +2.75 and +2.75), Cd2 +1.92 (principal values +1.29, +2.23 and +2.23), P1 −4.23 (principal values −5.09, −5.09 and −2.50), P2 −2.96.", "Where the gap without exact exchange is narrow or closed, as it is here, HSE06's electronic permittivity can be far off.", "The remaining notes are on the crystal's structure and ground state.", "In r²SCAN, a gap as narrow as this crystal's is often half the real one, or less."]}, "run_times": {"this_property": ["HSE06 single point (8 atoms, 50 k-points): 13 s on 16 vCPUs (AMD EPYC).", "HSE06 DFPT permittivity and Born charges with their ground state (8 atoms, 50 k-points): 10 min on 16 vCPUs (AMD EPYC).", "Together these used 2.7 vCPU-hours."]}}